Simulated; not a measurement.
{"formula": "GdFe3(BO3)4", "space_group": "R32", "property": "the gap in a hybrid made for molecules, with unscreened exchange at long range", "method": {"name": "a long-range corrected hybrid, starting from the crystal as relaxed in r²SCAN+U (U = 2.5 eV on Fe)", "program": "dft", "settings": {"hybrid": "LC-wPBE"}, "run_in": "LC-ωPBE", "as_run": ["The DFT code calculated the crystal as relaxed in r²SCAN+U, with no atom moved and in its magnetic order, in LC-ωPBE, which has no exact exchange at short range and 100% at long range, on PBE."], "in_general": "CAM-B3LYP (Yanai et al., 2004) and LC-ωPBE (Vydrov and Scuseria, 2006) lack a crystal's screening. Spin–orbit coupling and zero-point motion are left out. Allowing for those, in our tests CAM-B3LYP's gaps were 1 to 3 eV too wide in semiconductors and main-group oxides, and LC-ωPBE's 4 to 5, reaching 5 and 7 with partly filled d shells. CAM-B3LYP was within about 1 eV in alkali halides and alkaline-earth fluorides. The DFT code gives the levels and the moments. Our own scripts find the band edges, taking levels between the k-mesh's points from a like hybrid of shorter range."}, "notes": ["The DFT code calculated the crystal as relaxed in r²SCAN+U, with no atom moved and in its magnetic order, in LC-ωPBE, which has no exact exchange at short range and 100% at long range, on PBE."], "structure": {"cell": {"a": 9.578, "c": 7.6}, "sites": [["Gd", "3a", 0, 0, 0], ["Fe", "9d", 0.5488, 0, 0], ["B", "3b", 0, 0, 0.5], ["B", "9e", 0.4489, 0, 0.5], ["O", "9e", 0.5923, 0, 0.5], ["O", "9e", 0.8562, 0, 0.5], ["O", "18f", 0.0237, 0.2112, 0.1826]], "relaxed_in": "r²SCAN+U (U = 2.5 eV on Fe)", "starting_structure": "a measured one from the Crystallography Open Database"}, "values": {"band_gap_by_LC-ωPBE_in_eV": 9.24}, "notes_on_the_results": {"notes": ["Band gap (LC-ωPBE): 9.24 eV, indirect. The least direct gap is 9.26 eV. That is in the zone of the magnetic cell, which is twice as large as the crystal's primitive cell and folds its bands. r²SCAN+U's own gap is 2.67 eV, and its least direct gap is 2.69 eV.", "Moments in LC-ωPBE: Gd 6.89 (6.90 before), Fe 4.08 (4.04 before) μB, with a net moment of 0.00 μB per formula unit."]}, "run_times": {"this_calculation": ["LC-ωPBE single point (40 atoms, 3×3×3 k-mesh, spin-polarised): 3.3 min on 16 vCPUs (AMD EPYC).", "The DFT code, double-range-separated hybrid single point with band energies (40 atoms, 3×3×3 k-mesh, bands at 3 k-points, spin-polarised): 5.4 min on 16 vCPUs (AMD EPYC).", "Together these used 2.3 vCPU-hours."]}}